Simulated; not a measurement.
{"formula": "Rb2LuCuCl6", "space_group": "Fm-3m", "property": "band gap", "method": {"name": "HSE06, without phonons or spin–orbit coupling, but for the values that name the coupling", "program": "dft"}, "notes": ["The remaining notes are on the crystal's structure and ground state.", "r²SCAN binds monovalent Cu in halides too weakly against divalent Cu and the metal, by 0.3 to 0.5 eV for each Cu atom in our tests against measurement. So it makes the real CuCl, CuBr and CuI unstable, and halides with less Cu too stable."], "values": {"band_gap_eV": 4.49, "gap_type": "indirect", "valence_top_at": "L", "conduction_bottom_at": "Γ", "least_direct_gap_eV": 4.78, "least_direct_gap_at": "Γ", "band_gap_with_spin_orbit_eV": 4.47}, "structure": {"cell": {"a": 10.121}, "sites": [["Rb", "8c", 0.25, 0.25, 0.25], ["Lu", "4a", 0, 0, 0], ["Cu", "4b", 0.5, 0.5, 0.5], ["Cl", "24e", 0.2531, 0, 0]], "relaxed_in": "r²SCAN+rVV10", "starting_structure": "a calculated one from the Materials Project"}, "ground_state": {"method": "r²SCAN+rVV10", "program": "dft", "energy_above_hull_meV_per_atom": 24, "band_gap_eV": 3.0, "magnetic_order": "none"}, "notes_on_the_results": {"notes": ["The gap with spin–orbit coupling is HSE06's, less the 0.02 eV that the coupling takes from the gap in r²SCAN on this structure."], "on_the_method": {"known_error": "In our tests on ten ionic halides to which it gave 4 to 6 eV, HSE06 was 1.1 to 2.6 eV narrower than the measured band gap."}}, "run_times": {"this_property": ["HSE06 single point with band energies (10 atoms, 3×3×3 k-mesh, bands at 3 k-points): 16 s on 16 vCPUs (Intel Xeon).", "r²SCAN single point, 2 runs (10 atoms): 8 s (4×4×4 k-mesh) and 10 s (6×6×6 k-mesh) on 4 vCPUs (Intel Xeon).", "r²SCAN single point with band energies, 2 runs (10 atoms, 4×4×4 k-mesh): 4 s (bands at 5 k-points) and 11 s (bands at 20 k-points) on 4 vCPUs (Intel Xeon).", "r²SCAN+SOC single point with band energies (10 atoms, 4×4×4 k-mesh, with a search for the band edges over many further k-points): 7 s on 16 vCPUs (Intel Xeon).", "Together these used 8.3 vCPU-minutes.", "Of these, the runs added for a study of the band edges with spin–orbit coupling (methods run: r²SCAN, r²SCAN+SOC) used 4.1 vCPU-minutes.", "A calculation may also rest on runs that weren't added for it."]}}